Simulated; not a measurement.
{"formula": "CsNa2BO3", "space_group": "Pmmn", "property": "quasiparticle band gap", "method": {"name": "G₀W₀ from r²SCAN, without phonons or spin–orbit coupling, but for the values that name the coupling", "program": "dft", "known_error": "In our tests on 25 oxides such as SnO₂, CaO and LaAlO₃, G₀W₀ from r²SCAN missed 12 measured band gaps by 0.4 eV on average, either way, and lay 0.3 above 13 edges of absorption."}, "notes": ["For the gap with spin–orbit coupling, each band edge is moved as the coupling moves it in r²SCAN.", "Excitons absorb light below this gap: by some tens of meV in a covalent semiconductor, by up to several tenths of an eV in an oxide, and by 1 to 4 eV where molecular ions or separate groups, such as NO₂⁻ or VO₄³⁻, hold them.", "The DFT code gives the quasiparticle levels, and our own scripts extrapolate them in plane waves and k-points and interpolate them onto a denser mesh of k-points.", "Coordinates of k are in the reciprocal axes of the conventional cell."], "structure": {"origin_choice": 2, "cell": {"a": 5.791, "b": 6.227, "c": 5.576}, "sites": [["Cs", "2a", 0.25, 0.25, 0.13], ["Na", "4e", 0.25, 0.5184, 0.6398], ["B", "2b", 0.25, 0.75, 0.2194], ["O", "2b", 0.25, 0.75, 0.9719], ["O", "4f", 0.544, 0.25, 0.6497]], "relaxed_in": "r²SCAN", "starting_structure": "a measured one from the Crystallography Open Database"}, "values": {"band_gap_eV": 6.64, "gap_type": "indirect, but nearly direct", "valence_top_at": "zone-boundary point k = (0, 0, 0.5)", "conduction_bottom_at": "Γ", "least_direct_gap_eV": 6.72, "least_direct_gap_at": "Γ", "numerical_error_eV": 0.11, "quasiparticle_weight_at_valence_top": 0.79, "quasiparticle_weight_at_conduction_bottom": 0.87, "gap_between_the_same_states_in_r²SCAN_eV": 4.26, "gap_between_the_same_states_with_bare_exchange_eV": 13.7, "band_gap_with_spin_orbit_eV": 6.64, "least_direct_gap_with_spin_orbit_eV": 6.72}, "ground_state": {"method": "r²SCAN", "program": "dft", "energy_above_hull_meV_per_atom": 0, "band_gap_eV": 4.26, "magnetic_order": "none"}, "notes_on_the_results": {"notes": ["On 32 k-points, with the screening and the empty bands cut off at 100 eV, G₀W₀'s gap is an unconverged 5.97 eV. Extrapolating the mesh, from 16 and 32 points, changes that by −0.01 eV. Extrapolating the basis, by runs with harder PAW files and cutoffs of up to 260 eV on a coarser mesh, and by a remainder that is fitted to higher cutoffs in small cells, changes it by +0.68 eV. The numerical error is about ±0.11 eV, mostly from the basis.", "Spin–orbit coupling changes r²SCAN's gap by under 0.02 eV."]}, "run_times": {"this_property": ["G₀W₀@r²SCAN quasiparticle energies with their ground state, 6 runs (14 atoms): from 7 s (2 k-points, 505 bands, 100 eV screening cutoff) to 57 s (2 k-points, 1,962 bands, 260 eV screening cutoff) on 4 vCPUs (AMD EPYC), summing to 2.8 min.", "r²SCAN single point with band energies (14 atoms, 54 k-points, bands at 7 k-points): 6 s on 4 vCPUs (AMD EPYC).", "r²SCAN+SOC single point with band energies (14 atoms, 54 k-points, with a search for the band edges over many further k-points): 10 s on 16 vCPUs (AMD EPYC).", "Together these used 14 vCPU-minutes."]}}